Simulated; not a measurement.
{"step": "Ru(cymene)(tmm)* → Ru(CH2C(CH)CH2)(cymene)* + H*", "abbreviations": {"tmm": "trimethylenemethane, C4H6", "cymene": "p-cymene, C10H14"}, "face": "Ru(0001)", "about": "Part of a network of reactions for the thermal atomic layer deposition of Ru on itself. The slab was cut from the crystal at rev-vdW-DF2's lattice (a = 2.711, c = 4.276 Å), and is 6.4 Å thick, with its lowest 50% of atoms held. In rev-vdW-DF2's tests of this slab with Cl, CO and an adatom, a finer k-mesh than the energies' moved an energy of adsorption by up to 0.01 eV (0.5%), a wider cell (where the site was the same) by 0.01 eV (0.6%), and more held layers by 0.07 eV (3.3%), where the percentages are of those energies' mean size.", "method": "Plane-wave PAW DFT in our DFT code. rev-vdW-DF2 made the structures and vibrations, from starts that learned potentials proposed, and r²SCAN+rVV10, optB88-vdW and RPBE are single points on those structures. optB88-vdW is close kin to rev-vdW-DF2, so their agreement shows little, and RPBE has no dispersion, so it binds large fragments too weakly. A star marks what is adsorbed. Each fragment is alone in its cell on a clean face, where a film that grows is crowded and rough. Energies are electronic, with no zero-point energy unless they say so. The slab is Ru100, with its lowest 50 atoms held, in a cell of 1.59 nm² by 25 Å, with a dipole correction. Its k-mesh is 2×2 shifted for structures and 3×3 shifted for energies, which are extrapolated from a Gaussian smearing of 0.2 eV. Each energy had a search for lower electronic states. rev-vdW-DF2's also tested for a magnet, and the other methods have spin only where it found one. Wavenumbers are with the slab held still, so by the reduced mass the stretch of a bond to one of its atoms is too low, by up to about half where that atom is much the lighter. Reactants and products are each at their lowest found, and apart, from runs that aren't among those timed here. For a metal complex that any cycle doses, a whole silane, H2, O2, O3 and N2O, that is only among the forms in which it lands from the gas. Free molecules and solids were relaxed in rev-vdW-DF2 too, in cells and meshes of their own, and each method has one cutoff for them and the slab. Atoms count as bonded within 1.22 times the sum of their covalent radii plus 0.1 Å, and hollows of different stacking aren't told apart.", "search": "The learned potential PET-MAD began 18 scans and 40 guesses with the bonds half made, and refined the lowest, which it also tried at 24 other places. Another learned potential climbed from 32 copies of the lowest tops. DFT tried 2 of the lowest paths, and a lower one may exist. Moves between sites and conformers are taken to be faster than the step. One calculator jumped between all these structures, which is the likely cause of any warning on its trajectory's energy.", "known_errors": ["Against 15 barriers of small molecules on Ru, Rh, Ir and NiAl, derived from measurements (three are those of functionals that match molecular beams, one of them RPBE), the mean absolute error was 0.41 eV (46% of the mean size) in rev-vdW-DF2, 0.50 (55%) in r²SCAN+rVV10, 0.35 (39%) in optB88-vdW and 0.16 (18%) in RPBE. On average rev-vdW-DF2 put the 7 from the gas 0.56 eV (77%) too low, the 5 splittings on the surface 0.29 eV (31%) too low and the 3 recombinations 0.28 eV (22%) too high. In rev-vdW-DF2, 29 differences between them of over 0.2 eV (0.87 on average) were 58% off, and 86% had the right sign. So rev-vdW-DF2 missed our pass mark (0.2 eV and 25%, with differences under 50% off and 85% right in sign). RPBE met it. Trends between faces are barely tested. No measured case had a halogen, a precursor or a large ligand, or was on Mo or a silicide.", "In all 26 whole reactions that were checked against tabulated enthalpies (of metal halides, carbonyls and RuO₄), all four methods put the way from the gaseous precursor to the film too far uphill, by a mean 1.6 to 1.9 eV a molecule (47% to 57% of the mean size). Their spread doesn't show this error, and how it's shared among the steps is unknown.", "A random 162 steps were searched again on PET-MAD alone, about three times as hard and from another seed. In rev-vdW-DF2 its top was over 0.1 eV lower (about 14% of a typical barrier) in 24, and that much higher in 11. Only 10 of the lower ones were converged saddles that lead to the products, and those were at most 0.5 eV lower.", "As a test of the program alone, VASP made r²SCAN+rVV10 single points on the same structures for 1099 steps of smaller fragments without spin. Its barriers differed from our DFT code's by a mean 0.004 eV (0.6% of their mean size), and by at most 0.03."], "outcome": "On the lowest proposed path DFT couldn't converge this step's saddle, so the barrier is only an estimate, which may be too high or too low. The top is no stationary point: DFT relaxed it with its reacting coordinates held where PET-MAD's path was highest, and with springs on any other bond within the adsorbate that was about to part. Its distances from the slab were held too, as a first relaxation slid away from that point or was otherwise unsound. ", "reaction_energy_eV": {"rev-vdW-DF2": -2.9, "r²SCAN+rVV10": -3.0, "optB88-vdW": -2.87, "RPBE": -2.88, "range": "0.13 eV, 4% of their mean size (0.13 eV without RPBE)", "signs": "agree"}, "in_rev-vdW-DF2": {"apart": {"Ru(cymene)(tmm)*": "C to 1 Ru (×3); H to 1 Ru", "Ru(CH2C(CH)CH2)(cymene)*": "Ru to 3 Ru; C to 2 Ru; C to 1 Ru (×3)", "H*": "H to 3 Ru"}, "at_the_top": {"bonds_to_the_slab_Å": {"C2–Ru(s)": [2.2], "H4–Ru(s)": [1.88], "C6–Ru(s)": [2.21, 2.35], "H7–Ru(s)": [1.83]}, "own_bonds_Å": {"Ru1–C2": 2.27, "C2–H4": 1.18, "Ru1–C5": 2.07, "C2–C5": 1.45, "Ru1–C6": 2.4, "C5–C6": 1.49, "C6–H7": 1.21, "Ru1–C9": 2.19, "C5–C9": 1.45, "Ru1–C16": 2.26, "C12–C16": 1.5, "Ru1–C17": 2.27, "C16–C17": 1.43, "Ru1–C19": 2.22, "C17–C19": 1.41, "Ru1–C21": 2.26, "C19–C21": 1.43, "C21–C22": 1.51, "C22–C24": 1.54, "C22–C28": 1.53, "Ru1–C32": 2.22, "C21–C32": 1.42, "Ru1–C34": 2.2, "C16–C34": 1.42, "C32–C34": 1.43}, "bader_charge_e": 0.03, "bader_charges_e": {"Ru1": 0.67, "C2": -0.28, "C5": -0.11, "C6": -0.32, "C9": -0.13, "C12": 0.02, "C16": -0.04, "C17": -0.1, "C19": -0.1, "C21": -0.07, "C22": 0.09, "C24": 0.03, "C28": 0.02, "C32": -0.07, "C34": -0.1}, "work_function_eV": {"clean": 5.29, "with_it": 3.69}, "d_band_centre_of_the_bonded_atoms_when_clean_eV": -1.46, "largest_move_of_a_slab_atom_Å": 0.05, "structure_Å": "Ru1 0.00 0.00 3.62; C2 -1.61 0.67 2.16; H3 -2.55 0.76 2.71; H4 -1.33 -0.41 1.79; C5 -0.55 1.62 2.46; C6 0.77 1.39 1.82; H7 1.10 0.23 1.85; H8 1.58 1.97 2.29; C9 -0.53 2.11 3.83; H10 0.29 2.77 4.12; H11 -1.49 2.30 4.32; C12 -2.10 -2.66 3.93; H13 -2.18 -2.82 2.84; H14 -2.97 -2.07 4.26; H15 -2.16 -3.65 4.41; C16 -0.81 -2.00 4.29; C17 0.37 -2.24 3.52; H18 0.32 -2.88 2.63; C19 1.57 -1.56 3.82; H20 2.42 -1.69 3.13; C21 1.70 -0.70 4.95; C22 3.02 -0.06 5.31; H23 2.83 0.63 6.15; C24 3.99 -1.15 5.80; H25 3.55 -1.74 6.62; H26 4.24 -1.85 4.98; H27 4.93 -0.70 6.15; C28 3.65 0.74 4.17; H29 3.80 0.13 3.26; H30 3.02 1.60 3.89; H31 4.63 1.13 4.47; C32 0.52 -0.47 5.72; H33 0.56 0.24 6.55; C34 -0.72 -1.10 5.39; H35 -1.61 -0.87 5.97; Ru(s) -1.73 0.14 0.03; Ru(s) 1.05 0.14 0.02; Ru(s) -0.32 2.47 0.04"}}, "notes": ["Ru(cymene)(tmm)* is taken as it lands from the gas, with no full bond from its Ru to the slab. A form with one may be much lower, and may be the one in which it lands on another face.", "Whatever has over nine atoms other than H is in a wider cell than the rest. Each energy is taken against its own cell's clean slab.", "In RPBE the reactant lies above the free molecule at this structure, so that method's rates here mean little.", "In RPBE the top lies below the reactants or the products, so the barrier is only the rise to the higher of those."], "run_times": ["a search for a fragment's poses with the learned potential PET-MAD (135 atoms): 1,266 s on 16 vCPUs (AMD EPYC).", "a search for a step's saddles with the learned potential PET-MAD (135 atoms): 4,513 s on 16 vCPUs (AMD EPYC).", "rev-vdW-DF2 search for a saddle and its ends in our DFT code, with the learned potential PET-MAD choosing the steps, 2 runs (135 atoms): 17,709 to 17,893 s each on 16 vCPUs (AMD EPYC).", "rev-vdW-DF2 relaxation of a slab in our DFT code (100 atoms): 82 s on 16 vCPUs (AMD EPYC).", "rev-vdW-DF2 single point on a slab in our DFT code, with a search for lower electronic states, 3 runs (100 to 135 atoms): 47 to 939 s each on 16 vCPUs (AMD EPYC, Intel Xeon).", "r²SCAN+rVV10 single point on a slab in our DFT code, with a search for lower electronic states, 2 runs (100 to 135 atoms): 266 to 473 s each on 16 vCPUs (AMD EPYC).", "optB88-vdW single point on a slab in our DFT code, with a search for lower electronic states, 2 runs (100 to 135 atoms): 78 to 144 s each on 16 vCPUs (AMD EPYC).", "RPBE single point on a slab in our DFT code, with a search for lower electronic states, 2 runs (100 to 135 atoms): 54 to 89 s each on 16 vCPUs (AMD EPYC).", "searches for saddles and their ends with a learned potential, and not DFT (135 atoms): 27 s on one shared H100.", "rev-vdW-DF2 relaxation of a held top in our DFT code, with the learned potential PET-MAD choosing the steps, 2 runs (135 atoms): 216 to 290 s each on 16 vCPUs (AMD EPYC).", "rev-vdW-DF2 force constants of an adsorbate by finite differences in our DFT code, 6 runs (135 atoms): 1,274 to 5,856 s each on 16 vCPUs (AMD EPYC, Intel Xeon)."]}